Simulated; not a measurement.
{"formula": "MgRuZn4", "space_group": "Immm", "property": "orbital make-up of the electronic states", "method": {"name": "r²SCAN, with Löwdin's projections of the states", "program": "our DFT code", "known_error": "In our tests on 61 crystals, our DFT code and VASP agreed within 0.05 eV on a centre and 1 point on a share nine times in ten, but another choice of orbitals often changes a share by 10 to 60% of itself, and typically moves a centre by 0.1 eV, or by 0.3 for an early metal's d and 0.7 for a metal's p."}, "notes": ["Our DFT code projects the states on free atoms' orbitals, made orthogonal by Löwdin's method, and our own script averages over energy, so counts and shares are approximate.", "A shell's centre is the mean energy of the middle 80% of its filled states, over all its element's atoms, and its marks are the means around their 10% and 90% points. Its count includes its share of the bonds, so a formally empty shell has one too.", "In our tests against measurement (in arXiv:1505.05245 and arXiv:2007.11150), r²SCAN put the d states of Zn and Cd 1.6 to 3.2 eV too high.", "Energies are from the Fermi level, and states are counted down to −12 eV, or −17 for Zn 3d. A shell may have gaps between its marks, so its centre is a mean and needn't be a level. Weight in a distant band can pull a mark far out, and the centre too.", "Densities of states are of both spins, and are converged to about 5%, except beside narrow peaks and in dips. Those at the Fermi level are averaged over about 0.1 eV, so beside a steep edge they take in its tail."], "caution": "Some of these results are doubtful; see the notes after them.", "values": {"filled_shells": {"Ru 4d": {"electrons_per_atom": 8.1, "centre_eV": -1.85, "lower_mark_eV": -4.3, "upper_mark_eV": -0.6}, "Zn 3d": {"electrons_per_atom": 10.0, "centre_eV": -7.63, "lower_mark_eV": -8.2, "upper_mark_eV": -7.0}}, "states_at_the_fermi_level_per_eV_per_atom": 0.33, "mean_states_per_eV_per_atom_in_ranges_from_the_fermi_level": {"−1.5 to 0 eV": 0.56, "−0.3 to 0 eV": 0.36, "0 to 0.3 eV": 0.32, "0 to 1.5 eV": 0.25}, "shares_at_the_fermi_level_percent": {"Ru 4d": 47, "Zn 3d": 2, "the rest": 52}, "states_at_the_fermi_level_per_eV_per_atom_of_its_element": {"Ru 4d": 0.93, "Zn 3d": 0.008}}, "structure": {"cell": {"a": 4.189, "b": 5.427, "c": 7.495}, "sites": [["Mg", "2a", 0, 0, 0], ["Ru", "2d", 0.5, 0, 0.5], ["Zn", "8l", 0, 0.2414, 0.3351]], "relaxed_in": "r²SCAN", "starting_structure": "a calculated one from the Alexandria database"}, "ground_state": {"method": "r²SCAN", "program": "our DFT code", "energy_above_hull_meV_per_atom": 44, "magnetic_order": "none"}, "notes_on_the_results": {"notes": ["Within 1.5 eV of the Fermi level the density of states, per eV and atom and averaged over about 0.1 eV, is highest (1.00) at the lower end of that range. Within 1.5 eV of the Fermi level it is lowest (0.15) at +0.90 eV.", "The rest of the states lies in shells that aren't named, such as most elements' outer s, or in no orbital, as between the atoms. At the Fermi level it is so large that the named shells are a poor description. Most metals' empty p shells aren't projected on, so their neighbours' counts and shares take in part of that weight."]}, "run_times": {"this_property": ["Our DFT code, r²SCAN single point with density of states (6 atoms, 11×11×11 k-mesh, 20×20×20 k-mesh for the density of states): 27 s on 16 vCPUs (AMD EPYC)."]}}